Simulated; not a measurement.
{"formula": "SrB4O7", "space_group": "Pmn2_1", "property": "a structure, formation energy and energy above competing phases from up to four learned potentials", "method": {"name": "a look by learned potentials, starting from the crystal as relaxed in r²SCAN", "program": "UPET 0.3.1; MACE 0.3.16; ASE 3.30", "run_in": "the learned potential PET-MAD", "as_run": ["Learned potentials relaxed the crystal again, with its symmetry kept, so the structure and all values here come from their relaxations and not from DFT's. They give no moments and no gap. This is PET-MAD's structure."], "in_general": "Up to four learned potentials, and not DFT, relax the crystal, its elements and its likeliest competing phases: PET-MAD 1.6 and PET-OMATPES, which learned r²SCAN, and PET-OMat and MACE-MPA-0, which learned PBE. The first that suits it gives the values. None has dispersion or tells magnetic orders apart. For nine in ten dense, nonmagnetic crystals, volume was within 1% of r²SCAN's, and energy above competing phases within 25 meV per atom. ASE relaxes each structure, and our own scripts compare their energies. A gas is taken as a solid, with a fixed correction to r²SCAN's gas in the potentials that learned that functional."}, "notes": ["potential | learned from | space group | volume (Å³ per atom) | formation energy (eV per atom) | height above the lowest mixture (meV per atom)", "Fixed settings of the potentials' relaxations of a crystal and its competing phases, unless a run says otherwise: BFGS moves the atoms and the cell together, in steps of up to 0.15 Å, until the forces are under 0.003 eV/Å or ten energies in a row lie within 0.04 meV per atom. It stops after 300 steps, or fewer in a cell of over 20 atoms, and has then settled only if its energy moved by under 2 meV per atom in the last fifth of those steps."], "structure": {"cell": {"a": 10.719, "b": 4.429, "c": 4.238}, "sites": [["Sr", "2a", 0, 0.2117, 0], ["B", "4b", 0.1217, 0.674, 0.4707], ["B", "4b", 0.249, 0.8218, 0.9954], ["O", "2a", 0, 0.7722, 0.5766], ["O", "4b", 0.1355, 0.7266, 0.1346], ["O", "4b", 0.1414, 0.357, 0.5421], ["O", "4b", 0.2223, 0.868, 0.6383]], "relaxed_in": "r²SCAN", "starting_structure": "a measured one from the Crystallography Open Database"}, "values": {"volume_in_a_learned_potential_at_its_own_relaxed_structure_in_Å³_per_atom": 8.37, "formation_energy_in_a_learned_potential_at_its_own_relaxed_structures_in_eV_per_atom": -2.839, "energy_above_competing_phases_in_a_learned_potential_at_its_own_relaxed_structures_in_meV_per_atom": -26}, "notes_on_the_results": {"notes": ["Learned potentials relaxed the crystal again, with its symmetry kept, so the structure and all values here come from their relaxations and not from DFT's. They give no moments and no gap. This is PET-MAD's structure.", "Relaxed SrB₄O₇: space group Pmn2_1, 24 atoms in the primitive cell, 8.37 Å³ per atom, 4.01 g/cm³", "{\"group\": \"Pmn2_1\", \"cell\": {\"a\": 10.713, \"b\": 4.43, \"c\": 4.236}, \"sites\": [[\"Sr\", \"2a\", 0, 0.2079, 0], [\"B\", \"4b\", 0.1216, 0.6735, 0.469], [\"B\", \"4b\", 0.249, 0.8216, 0.9939], [\"O\", \"2a\", 0, 0.7725, 0.5743], [\"O\", \"4b\", 0.1356, 0.7256, 0.1331], [\"O\", \"4b\", 0.1414, 0.357, 0.541], [\"O\", \"4b\", 0.2222, 0.8683, 0.6375]]}", "Neighbours: Sr has 13 O at 2.55 to 3.10 Å [2 more O at 3.21 Å]. B1 and B2 have 4 O at 1.42 to 1.55 Å. O1 has 2 B at 1.44 Å (129° apart) and 3 Sr (1 at 2.64, 1 at 3.08 and 1 at 3.10 Å). O2 and O3 have 2 B at 1.42 to 1.45 Å (123 to 129° apart) and 2 Sr at 2.55 to 2.83 Å. O4 has 3 B (1 at 1.53 and 2 at 1.55 Å) and 1 Sr at 3.05 Å. The shortest Sr–B distance is 3.15 Å.", "PET-MAD | r²SCAN | Pmn2_1 | 8.37 | −2.839 | −26", "PET-OMATPES | r²SCAN | Pmn2_1 | 8.40 | −2.817 | −32", "PET-OMat | PBE | Pmn2_1 | 8.62 | −2.607 | 5", "MACE-MPA-0 | PBE | Pmn2_1 | 8.67 | −2.561 | 15", "Each potential's energies are on its own scale. It relaxed the elements too, and the listed phases that were likeliest to compete: 4 compounds of other formulas. In PET-MAD the energy above these competing phases is −26 meV per atom, which is the height above the mixture.", "In each potential, the lowest mixture is 80% Sr₄B₁₄O₂₅ (from the Materials Project, space group Cmc2_1) and 20% SrB₈O₁₃ (from the Materials Project, space group P2_1/c), by atoms.", "Relaxing the crystal took 11 steps in PET-MAD, 12 steps in PET-OMATPES (from PET-MAD's result), 17 steps in PET-OMat and 19 steps in MACE-MPA-0."]}, "run_times": {"this_calculation": ["The learned potentials MACE-MPA-0, PET-MAD, PET-OMat and PET-OMATPES, relaxation in each, 9 runs: from 16 s (1 atom) to 2.3 min (86 atoms) on 4 vCPUs (AMD EPYC), summing to 7.3 min.", "The learned potentials MACE-MPA-0, PET-MAD, PET-OMat and PET-OMATPES, relaxation in each (176 atoms): 4.0 min on 16 vCPUs (Intel Xeon).", "Together these used 93 vCPU-minutes."]}}